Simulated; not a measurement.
{"formula": "HgCdS2", "space_group": "R3m", "property": "Pockels effect", "method": {"name": "r²SCAN perturbation theory for χ⁽²⁾, the Raman tensors and the Born charges, and r²SCAN+rVV10 finite displacements for the vibrations at Γ, in a clamped cell at 0 K and at low optical frequency", "program": "The DFT code, with our own scripts for combining those by Veithen, Gonze and Ghosez's formula", "known_error": "The error of these figures isn't known, since our tests against measurement counted no such run."}, "notes": ["The values leave out spin–orbit coupling."], "caution": "Some of these results are doubtful; see the notes after them.", "values": {"largest_r_pm_per_V": null, "largest_n3r_pm_per_V": null, "largest_n3r_over_the_permittivity_along_the_field_pm_per_V": null}, "structure": {"cell": {"a": 4.156, "c": 20.303}, "sites": [["Hg", "3a", 0, 0, 0], ["Cd", "3a", 0, 0, 0.4991], ["S", "3a", 0, 0, 0.1258], ["S", "3a", 0, 0, 0.624]], "relaxed_in": "r²SCAN+rVV10", "starting_structure": "a calculated one from the Alexandria database"}, "ground_state": {"method": "r²SCAN+rVV10", "program": "dft", "energy_above_hull_meV_per_atom": 25, "magnetic_order": "none"}, "notes_on_the_results": {"notes": ["This run failed a check, so its figures are only in these notes, as calculated, and aren't given as values. In r²SCAN+rVV10 the least direct gap is only 0.49 eV, under our limit of 0.7 eV, below which a response of third order depends strongly on the gap, and may not be converged.", "The electrons' response keeps r²SCAN's own gap, which is about 0.5 eV on its k-mesh, though a mesh can miss the band edges. The cell is clamped, as above its acoustic resonances, so the part that a piezoelectric strain adds is left out.", "r in pm/V, with its electrons' and its ions' parts in brackets, and x along a and z along c: r₂₂ = +9.12 (+4.40, +4.72), r₃₃ = −8.17 (−4.90, −3.27), r₁₃ = +4.74 (+1.70, +3.04), r₅₁ = +4.23 (+1.79, +2.44), and symmetry gives the rest.", "The largest coefficient for any polarisation of the light and direction of the field is 11.3 pm/V, for light polarised at θ = 74° from z and φ = −30° from x, and a field at θ = 71° from z and φ = −30° from x. The clamped permittivity along that field is 15.2.", "Of that coefficient, taken as positive, the electrons give +5.13 pm/V and the ions +6.18. The ions' largest parts come from the vibrations at 191 cm⁻¹ (+2.62 pm/V, with its kinetic energy 87% on S), 26 cm⁻¹ (+2.42 pm/V, with 49% on Cd, 37% on Hg and 14% on S) and 205 cm⁻¹ (+0.64 pm/V, with 78% on S and 19% on Cd).", "The electrons' refractive index n at low frequency is 2.782 for light polarised across c and 2.708 along it. A field E changes the refractive index n by −n³rE/2.", "The product n³r reaches 242 pm/V, for about the same light and field as r.", "The ratio of n³r to the clamped permittivity along the field reaches 16.1 pm/V, for light polarised at θ = 77° from z and φ = −30° from x, and a field at θ = 61° from z and φ = −30° from x. There n is 2.779, the clamped permittivity is 14.8, and r is 11.2 pm/V, of which the electrons give +5.00 pm/V and the ions +6.17. The ions' largest parts come from the vibrations at 191 cm⁻¹ (+2.37 pm/V, with its kinetic energy 87% on S) and 26 cm⁻¹ (+2.21 pm/V, with 49% on Cd, 37% on Hg and 14% on S).", "The remaining notes are on the crystal's structure and ground state.", "In r²SCAN+rVV10, a gap as narrow as this crystal's is often half the real one, or less."]}, "run_times": {"this_property": ["r²SCAN DFPT Raman tensors and χ⁽²⁾ with their ground state (4 atoms, 6×6×6 k-mesh, 10×10×10 k-mesh for the density and further k-points of its own for the field's response): 6.8 min on 16 vCPUs (Intel Xeon).", "r²SCAN+rVV10 finite-difference Γ-point phonons with their ground state (4 atoms, 392 k-points): 17 s on 16 vCPUs (Intel Xeon).", "r²SCAN DFPT permittivity and Born charges with their ground state (4 atoms, 392 k-points, further k-points of its own for the field's response): 17 s on 16 vCPUs (Intel Xeon).", "Together these used 2.0 vCPU-hours."]}}